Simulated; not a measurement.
{"formula": "La5Y2In", "space_group": "Fmm2", "property": "electric field gradients and quadrupole couplings", "method": {"name": "r²SCAN", "program": "dft", "known_error": "In our tests on 74 crystals, 83 quadrupole couplings of various elements lay typically 10% from the measured ones, and within 25% four times in five, though small ones can be far off."}, "notes": ["The gradients are for atoms at rest. Vzz is the tensor's principal value of largest size. A coupling is the size of eQVzz/h, for the isotope's tabulated quadrupole moment Q (Stone, IAEA, INDC(NDS)-0833, 2021). A site's number counts its element's sites in the structure's order.", "Spin–orbit coupling is left out, which can move the gradients at and beside In. In our tests it moved some heavy elements' by next to nothing, and Bi's in Bi₂Se₃ by over half.", "At La1, La2, La3 and Y, a coarser mesh of k-points may change the gradient by up to a quarter, or by 0.04 × 10²¹ V/m² where it is small."], "caution": "Some of these results are doubtful; see the notes after them.", "values": {"sites": {"La1": {"Vzz_1e21_V_per_m2": -8.14, "asymmetry": 0.36, "isotope": "139La", "quadrupole_coupling_size_MHz": 40.6, "highest_NQR_line_MHz": 8.58}, "La2": {"Vzz_1e21_V_per_m2": 9.91, "asymmetry": 0.79, "isotope": "139La", "quadrupole_coupling_size_MHz": 49.3, "highest_NQR_line_MHz": 9.87}, "La3": {"Vzz_1e21_V_per_m2": -8.93, "asymmetry": 0.42, "isotope": "139La", "quadrupole_coupling_size_MHz": 44.5, "highest_NQR_line_MHz": 9.36}, "Y": {"Vzz_1e21_V_per_m2": 4.28, "asymmetry": 0.08}, "In": {"Vzz_1e21_V_per_m2": -1.95, "asymmetry": 1.0, "isotope": "115In", "quadrupole_coupling_size_MHz": 36.3, "highest_NQR_line_MHz": 5.54}}}, "structure": {"cell": {"a": 7.443, "b": 11.412, "c": 12.704}, "sites": [["La", "4a", 0, 0, 0], ["La", "8b", 0.25, 0.25, 0.0886], ["La", "8d", 0.2165, 0, 0.7563], ["Y", "8c", 0, 0.2255, 0.3464], ["In", "4a", 0, 0, 0.5048]], "relaxed_in": "r²SCAN", "starting_structure": "a calculated one from the Alexandria database"}, "ground_state": {"method": "r²SCAN", "program": "dft", "energy_above_hull_meV_per_atom": 26, "magnetic_order": "none"}, "notes_on_the_results": {"notes": ["By Löwdin's projections, In's p orbital along the axis of Vzz holds 0.82 electrons, and the two across it 0.81 each on average. These counts move charge from anions to cations, so they compare only between sites with like neighbours, and to about 0.03 electron. In our tests an imbalance of under 0.2 electron followed the gradient poorly.", "Where the asymmetry is near 1, Vzz's sign and axis say little."]}, "run_times": {"this_property": ["r²SCAN single point with electric field gradients, 2 runs (8 atoms): 22 s (720 k-points) and 33 s (12×12×12 k-mesh) on 16 vCPUs (AMD EPYC).", "r²SCAN single point (8 atoms, 360 k-points): 58 s on 4 vCPUs (AMD EPYC).", "Together these used 19 vCPU-minutes."]}}